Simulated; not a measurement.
{"formula": "BaNd2ZnO5", "space_group": "I4/mcm", "property": "the electronic and static permittivities, Born charges and optical vibrations at Γ", "method": {"name": "a repeat of the dielectric response, starting from the crystal as relaxed in r²SCAN", "program": "VASP 6.6.1", "run_in": "r²SCAN", "the_first_calculation_was_run_in": "r²SCAN", "as_run": ["VASP calculated the response to a field from finite fields, and the vibrations at Γ from displacements in r²SCAN, for the crystal as our DFT code relaxed it."], "by_quantity": ["birefringence: r²SCAN, of the electrons alone, at long wavelengths; in size", "refractive index: r²SCAN, of the electrons alone, at long wavelengths"], "the_first_calculation_in_general": "Perturbation theory gives the electronic permittivity and, except in most magnets, the Born charges. Where it can't take the ground state's functional, another stands in. Harmonic vibrations give the ions' part. Against measurements, r²SCAN's electronic permittivity was typically 5% off (HSE06's 2%), at worst 31% high or 66% low, and the top frequency 3%. Across 120 crystals, r²SCAN's static permittivity was typically 4% off below 20, and 21% above. Our DFT code gives the electrons' response and force constants. A repeat uses VASP. Our own scripts take slopes where runs give only forces or Berry phases, impose symmetry and sum rules, find the modes, and apply Gonze and Lee's formulas.", "caveats": ["VASP's response to a field is on a fixed k-mesh, and unlike our DFT code's has no test of its own error.", "Our PAW files hold the 4f electrons of Nd in the core, as those of a trivalent ion, so its 4f moments and levels are left out unless a method treats that shell by name."]}, "notes": ["VASP calculated the response to a field from finite fields, and the vibrations at Γ from displacements in r²SCAN, for the crystal as our DFT code relaxed it.", "VASP's response to a field is on a fixed k-mesh, and unlike our DFT code's has no test of its own error. We set its finite fields up to 2.5 times as strong as those from which VASP warns of tunnelling.", "The f projector that our DFT code uses for Nd was set by agreement with VASP, so the two codes aren't wholly independent here."], "values": {"electronic_permittivity": 4.42, "static_permittivity": 24.7, "refractive_index": 2.103, "birefringence": 0.024, "lowest_optical_vibration_at_Γ_in_cm⁻¹": 76, "highest_vibration_at_Γ_without_the_longitudinal_shift_in_cm⁻¹": 648, "highest_vibration_at_Γ_with_the_longitudinal_shift_in_cm⁻¹": 657}, "structure": {"cell": {"a": 6.771, "c": 11.561}, "sites": [["Ba", "4a", 0, 0, 0.25], ["Nd", "8h", 0.1726, 0.6726, 0], ["Zn", "4b", 0, 0.5, 0.25], ["O", "4c", 0, 0, 0], ["O", "16l", 0.1442, 0.6442, 0.3687]], "relaxed_in": "r²SCAN", "starting_structure": "a measured one from the Crystallography Open Database"}, "notes_on_the_results": {"notes": ["Electronic permittivity ε∞, with the ions held: 4.46 in the plane of a and b and 4.36 along c, with a mean of 4.42. Well below the gap and above the vibrations, the mean gives a refractive index of 2.103, and the birefringence is 0.024, with the lower index for a field along c.", "Born charges in e, as means over directions: Ba +2.70 (principal values +2.52, +2.52 and +3.07), Nd +3.98 (principal values +3.50, +3.99 and +4.44), Zn +2.00 (principal values +1.70, +1.70 and +2.61), O1 −2.64 (principal values −2.96, −2.96 and −2.01), O2 −2.51 (principal values −3.02, −2.28 and −2.21).", "Static permittivity, with the ions free and the cell held: 25.6 in the plane of a and b and 22.9 along c, with a mean of 24.7. Of the 20.3 that the ions add to the mean, 6.77 comes from the vibration at 179 cm⁻¹ (kinetic energy 46% O and 45% Nd), 2.70 from that at 108 cm⁻¹ (71% Ba and 13% O) and 2.66 from that at 203 cm⁻¹ (47% O, 37% Zn and 13% Nd). The lowest vibration that adds 0.1 or more is at 100 cm⁻¹ (68% Ba and 29% Nd), and adds 0.38. The polar vibrations' mean frequency, weighted by what each adds and taken over inverse squares, is 166 cm⁻¹.", "Optical vibrations at Γ, without the longitudinal shift, run from 76 to 648 cm⁻¹, and number 51. The lowest one's kinetic energy is 76% Ba and 22% Nd, and the highest one's 100% O. With the field that a long polar wave brings, the highest frequency in any direction is 657 cm⁻¹, and that vibration's kinetic energy is 88% O."]}, "run_times": {"this_calculation": ["VASP, r²SCAN finite-field permittivity and Born charges with their ground state (18 atoms, 4×4×4 k-mesh): 97 min on 16 vCPUs (AMD EPYC).", "VASP, r²SCAN forces in one displaced cell for Γ phonons, 20 runs (18 atoms, 32 k-points): 1.7 to 4.0 min each on 16 vCPUs (AMD EPYC), summing to 49 min.", "Together these used 39 vCPU-hours."]}}